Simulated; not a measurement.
{"title": "Sn dissolved in ZrB₂", "series": ["Guests in ZrB₂, between the sites", "Guests in ZrB₂, on the B site", "Guests in ZrB₂, on the Zr site", "Sn in conducting borides, oxides and phosphides, between the sites", "Sn in conducting borides, oxides and phosphides, on a metal's site", "Sn in conducting borides, oxides and phosphides, on a non-metal's site"], "method": "Plane-wave PAW DFT in our DFT code, in a neutral periodic cell of the ideal crystal, of fixed size, at 0 K, with no zero-point energy or spin–orbit coupling. The learned potentials PET-MAD-S 1.6 and PET-OMat-S 1.0 proposed starting structures, and give none of the values. r²SCAN relaxed them with quicker settings: a 2×2×2 k-mesh, a smearing of 0.2 eV, coarser grids, larger cores for a host's late metals, and plane waves that fade out around 390 eV. r²SCAN's energies are single points at those structures, on a 5×5×5 mesh (interpolated from a coarser one) with that cutoff at 390 eV and a search for lower electronic and magnetic states, and are extrapolated from a smearing of 0.1 eV to none. PBEsol, RPBE and optB86b-vdW gave single points on the coarse mesh, with spin only where r²SCAN has moments and with those structures stretched to each one's own lattice, and take r²SCAN's correction for the mesh.", "definitions": "A solution energy is that of putting one guest atom in the crystal, and is positive where that costs energy. The guest comes from white (β) Sn. A removed host atom goes to a reservoir at either of two limits. Each is where the host meets that pure element (hexagonal close-packed Zr; α-rhombohedral B) or, if that comes first, where the other element's vacancies cost nothing. Each method has its own limits, which are named as in r²SCAN. These are outer bounds, which ignore antisites, the host's other compounds and any that the guest would form. A relaxation volume is by how much the defect would swell the crystal at a fixed shape (which the bulk modulus also assumes), from the cell's pressure. The strain energy is roughly what that swelling would take off the solution energy, and hasn't been taken off. A route's highest saddle includes the making of any vacancy, and so is its activation energy in equilibrium, along its easiest direction. Routes and sites that aren't listed aren't compared, and may be lower.", "known_errors": "These solution energies haven't been checked against measurements. Interstitials' barriers in compounds haven't been checked against measurements. In compounds, activation energies were on average 51% off the measured ones, and 9 of 10 were too high. That misses our mark for the values. In tests, a final mesh 1.6 times as dense moved 9 solution energies by 0.03 eV on average (0.9% of their size, and 0.06 eV at most). Cells of twice the size moved 15 solution energies by 0.05 eV on average (1.4% of their size, and 0.19 eV at most). VASP in our DFT code's place moved 9 solution energies by 0.01 eV on average (0.3% of their size, and 0.03 eV at most).", "doubts": ["Some of these results are doubtful; see the notes after them."], "host": {"name": "ZrB₂", "structure": "AlB₂ type", "space_group": "P6/mmm (191)", "r²SCAN lattice constants, Å": [3.168, 3.168, 3.551], "r²SCAN bulk modulus, GPa": 243, "supercell": "192 sites, at least 12.67 Å from their images", "formation energy, eV per atom": {"r²SCAN": -1.07, "PBEsol": -1.08, "RPBE": -1.0, "optB86b-vdW": -1.05}, "r²SCAN mean Bader charges, e": {"Zr": 1.65, "B": -0.83}, "r²SCAN chemical potentials, in eV from the pure elements'": {"Zr-rich": {"Zr": 0.0, "B": -1.6}, "B-rich": {"Zr": -3.2, "B": 0.0}}}, "sites": {"on the Zr site": {"solution energy, eV": {"against pure Zr": {"r²SCAN": 6.68, "PBEsol": 6.5, "RPBE": 6.41, "optB86b-vdW": 6.54}, "Zr-rich": {"r²SCAN": 6.68, "PBEsol": 6.5, "RPBE": 6.41, "optB86b-vdW": 6.54}, "B-rich": {"r²SCAN": 3.48, "PBEsol": 3.26, "RPBE": 3.42, "optB86b-vdW": 3.38}}, "agreement": "r²SCAN, PBEsol, RPBE and optB86b-vdW put its value against pure Zr from 6.41 to 6.68 eV, a spread of 4% of r²SCAN's value.", "in r²SCAN": {"guest's nearest atoms' distances, Å": {"B": [2.6, 2.6, 2.6, 2.6, 2.6, 2.6, 2.6, 2.6, 2.6, 2.6, 2.6, 2.6], "Zr": [3.14, 3.14, 3.14, 3.14, 3.14, 3.14]}, "guest's Bader charge, e": 1.05, "guest's Bader volume, Å³": 14.3, "guest's moment, μB": 0.0, "relaxation volume, Å³": 1.4, "those distances in the perfect crystal, Å": {"B": [2.55, 2.55, 2.55, 2.55, 2.55, 2.55, 2.55, 2.55, 2.55, 2.55, 2.55, 2.55], "Zr": [3.17, 3.17, 3.17, 3.17, 3.17, 3.17]}, "guest's distance from the site, Å": 0.0, "largest move of a host atom, Å": 0.07, "strain energy of the fixed cell, eV": 0.0, "atoms around the guest (x y z from it, Å)": "B 1.59 -0.92 1.84; B -1.59 0.92 1.84; B -1.59 0.92 -1.84; B 0.00 -1.84 1.84; B -1.59 -0.92 1.84; B -1.59 -0.92 -1.84; B 0.00 1.84 1.84; B 1.59 -0.92 -1.84; B 0.00 1.84 -1.84; B 0.00 -1.84 -1.84; B 1.59 0.92 1.84; B 1.59 0.92 -1.84; Zr -1.57 -2.72 0.00; Zr -3.14 0.00 0.00; Zr 1.57 2.72 0.00; Zr 1.57 -2.72 0.00; Zr -1.57 2.72 0.00; Zr 3.14 0.00 0.00"}}, "on the B site": {"solution energy, eV": {"against pure B": {"r²SCAN": 6.88, "PBEsol": 6.8, "RPBE": 6.89, "optB86b-vdW": 6.83}, "Zr-rich": {"r²SCAN": 5.28, "PBEsol": 5.18, "RPBE": 5.39, "optB86b-vdW": 5.26}, "B-rich": {"r²SCAN": 6.88, "PBEsol": 6.8, "RPBE": 6.89, "optB86b-vdW": 6.83}}, "agreement": "r²SCAN, PBEsol, RPBE and optB86b-vdW put its value against pure B from 6.80 to 6.89 eV, a spread of 1% of r²SCAN's value.", "in r²SCAN": {"guest's nearest atoms' distances, Å": {"B": [2.11, 2.11, 2.11], "Zr": [2.68, 2.68, 2.68, 2.68, 2.68, 2.69]}, "guest's Bader charge, e": -0.53, "guest's Bader volume, Å³": 16.7, "guest's moment, μB": 0.0, "relaxation volume, Å³": 19.4, "those distances in the perfect crystal, Å": {"B": [1.83, 1.83, 1.83]}, "guest's distance from the site, Å": 0.0, "largest move of a host atom, Å": 0.28, "strain energy of the fixed cell, eV": 0.14, "atoms around the guest (x y z from it, Å)": "B -1.83 1.06 0.00; B 1.83 1.06 0.00; B 0.00 -2.11 0.00; Zr 0.00 1.92 1.88; Zr 0.00 1.92 -1.88; Zr -1.66 -0.96 -1.87; Zr 1.66 -0.96 1.88; Zr 1.66 -0.96 -1.88; Zr -1.66 -0.96 1.88; B 3.22 0.01 0.00; B 1.62 2.79 0.00; B 1.60 -2.80 0.00; B -1.60 -2.80 0.00; B -3.22 0.01 0.00; B -1.62 2.79 0.00"}}, "added, as an interstitial": {"solution energy, eV": {"r²SCAN": 11.93, "PBEsol": 11.9, "RPBE": 11.73, "optB86b-vdW": 11.75}, "agreement": "r²SCAN, PBEsol, RPBE and optB86b-vdW put it from 11.73 to 11.93 eV, a spread of 2% of r²SCAN's value.", "in r²SCAN": {"form": "The guest is on a site of B, 0.01 Å from its centre. Empty or shared site: B (1.8 Å from the guest). An atom of B (2.2 Å from the guest) lies off the sites, 1.45 Å from an atom of B. An atom of B (2.2 Å from the guest) lies off the sites, 1.45 Å from an atom of B.", "guest's nearest atoms' distances, Å": {"B": [2.13, 2.13, 2.2, 2.2], "Zr": [2.68, 2.68, 2.72, 2.72, 2.72, 2.72]}, "guest's moment, μB": 0.0, "relaxation volume, Å³": 32.2, "atoms around the guest (x y z from it, Å)": "B -0.01 -2.13 0.00; B 1.84 1.08 0.00; B -2.16 0.41 0.00; B -1.44 1.67 0.00; Zr 1.66 -0.96 1.88; Zr 1.66 -0.96 -1.88; Zr -1.68 -1.03 1.88; Zr 0.05 1.97 1.88; Zr -1.68 -1.03 -1.88; Zr 0.05 1.97 -1.88; B 1.59 -2.79 0.00; B 3.22 0.02 0.00; B -1.62 -2.83 0.00; B 1.65 2.82 0.00; B -3.48 -0.30 0.00; B -1.48 3.17 0.00", "strain energy of the fixed cell, eV": 0.4}}}, "compared": {"Zr-rich": {"lowest of these sites": {"r²SCAN": "B site", "PBEsol": "B site", "RPBE": "B site", "optB86b-vdW": "B site"}, "each route's highest saddle over the guest on its lowest site, eV": {"as an interstitial": {"r²SCAN": 10.31, "PBEsol": 10.51, "RPBE": 9.8, "optB86b-vdW": 10.19}, "by Zr vacancies": {"r²SCAN": 11.17, "PBEsol": 11.81, "RPBE": 10.51, "optB86b-vdW": 11.26}}, "lowest of these routes": {"r²SCAN": "as an interstitial", "PBEsol": "as an interstitial", "RPBE": "as an interstitial", "optB86b-vdW": "as an interstitial"}}, "B-rich": {"lowest of these sites": {"r²SCAN": "Zr site", "PBEsol": "Zr site", "RPBE": "Zr site", "optB86b-vdW": "Zr site"}, "each route's highest saddle over the guest on its lowest site, eV": {"as an interstitial": {"r²SCAN": 12.12, "PBEsol": 12.43, "RPBE": 11.76, "optB86b-vdW": 12.06}, "by Zr vacancies": {"r²SCAN": 6.58, "PBEsol": 7.25, "RPBE": 6.5, "optB86b-vdW": 6.82}}, "lowest of these routes": {"r²SCAN": "by Zr vacancies", "PBEsol": "by Zr vacancies", "RPBE": "by Zr vacancies", "optB86b-vdW": "by Zr vacancies"}}}, "notes_on_the_results": {"doubts": ["The route as an interstitial has doubts, which its own record lists.", "The route by Zr vacancies has doubts, which its own record lists."]}, "run_times": ["r²SCAN relaxation of the perfect supercell, in our DFT code (192 atoms): 78 s on 16 vCPUs (AMD EPYC).", "r²SCAN single points at the full cutoff, on the fine mesh with a search for lower electronic states, and on the coarse mesh, in our DFT code (192 atoms): 706 s on 16 vCPUs (Intel Xeon).", "single points in PBEsol, RPBE, optB86b-vdW, in our DFT code (192 atoms): 275 s on 8 vCPUs (AMD EPYC).", "relaxations of a reference crystal or molecule in each functional, in our DFT code, 8 runs (2 to 36 atoms): 6 to 49 s each on 8 vCPUs (AMD EPYC).", "a search for single sites' forms with the learned potential PET-OMat-S 1.0, which only proposes structures, 2 runs (192 atoms): 143 to 150 s each on 4 vCPUs (Intel Xeon).", "r²SCAN relaxations of one site, in our DFT code, 2 runs (192 atoms): 92 to 126 s each on 8 vCPUs (AMD EPYC, Intel Xeon).", "r²SCAN single points at the full cutoff, on the fine mesh with a search for lower electronic states, and on the coarse mesh, in our DFT code, 7 runs (192 to 193 atoms): 30 to 35 s each on one H100.", "single points in PBEsol, RPBE, optB86b-vdW, in our DFT code, 3 runs (192 to 193 atoms): 10 to 26 s each on one H100.", "a search for forms and paths with the learned potential PET-OMat-S 1.0, which only proposes structures, 2 runs (193 atoms): 9,419 to 9,524 s each on 8 vCPUs (AMD EPYC).", "a stretch of the search for the lowest path, which is many r²SCAN relaxations and elastic bands, in our DFT code, 3 runs (193 atoms): 1,434 to 1,523 s each on one H100.", "a search for forms and paths with the learned potential PET-MAD-S 1.6, which only proposes structures (193 atoms): 19,605 s on 8 vCPUs (AMD EPYC)."]}